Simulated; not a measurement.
{"formula": "Cu2ZrTeSeS", "space_group": "C2/m", "property": "electric field gradients and quadrupole couplings", "method": {"name": "r²SCAN", "program": "dft", "known_error": "In our tests on 74 crystals, 83 quadrupole couplings of various elements lay typically 10% from the measured ones, and within 25% four times in five, though small ones can be far off."}, "notes": ["The gradients are for atoms at rest. Vzz is the tensor's principal value of largest size. A coupling is the size of eQVzz/h, for the isotope's tabulated quadrupole moment Q (Stone, IAEA, INDC(NDS)-0833, 2021). A site's number counts its element's sites in the structure's order.", "Spin–orbit coupling is left out, which can move the gradients at and beside Te. In our tests it moved some heavy elements' by next to nothing, and Bi's in Bi₂Se₃ by over half.", "The remaining notes are on the crystal's structure and ground state.", "r²SCAN puts Cu's and Ag's filled d levels too high, so such a compound's gap is typically 0.6 to 1.1 eV too narrow, and can close."], "caution": "Some of these results are doubtful; see the notes after them.", "structure": {"cell": {"a": 19.241, "b": 3.913, "c": 6.917, "beta": 96.8}, "sites": [["Cu", "4i", 0.0418, 0, 0.1625], ["Cu", "4i", 0.2861, 0, 0.5693], ["Zr", "4i", 0.3543, 0, 0.9557], ["Te", "4i", 0.4197, 0, 0.6145], ["Se", "4i", 0.2467, 0, 0.2179], ["S", "4i", 0.0841, 0, 0.8671]], "relaxed_in": "r²SCAN", "starting_structure": "a calculated one from the Open Quantum Materials Database"}, "values": {"sites": {"Cu1": {"Vzz_1e21_V_per_m2": 2.61, "asymmetry": 0.48, "Vzz_axis": "at 25° to its shortest bond (to S)", "isotope": "63Cu", "quadrupole_coupling_size_MHz": 13.9, "highest_NQR_line_MHz": 7.21}, "Cu2": {"Vzz_1e21_V_per_m2": -3.25, "asymmetry": 0.94, "Vzz_axis": "towards a neighbouring Te", "isotope": "63Cu", "quadrupole_coupling_size_MHz": 17.3, "highest_NQR_line_MHz": 9.85}, "Zr": {"Vzz_1e21_V_per_m2": 3.95, "asymmetry": 0.51, "isotope": "91Zr", "quadrupole_coupling_size_MHz": 16.8, "highest_NQR_line_MHz": 4.82}, "Te": {"Vzz_1e21_V_per_m2": -16.0, "asymmetry": 0.65}, "Se": {"Vzz_1e21_V_per_m2": -10.7, "asymmetry": 0.35}, "S": {"Vzz_1e21_V_per_m2": 5.0, "asymmetry": 0.51, "isotope": "33S", "quadrupole_coupling_size_MHz": 8.39, "highest_NQR_line_MHz": 4.38}}}, "ground_state": {"method": "r²SCAN", "program": "dft", "energy_above_hull_meV_per_atom": 45, "magnetic_order": "none"}, "notes_on_the_results": {"notes": ["By Löwdin's projections, Cu1's d orbitals hold 9.74 electrons, and dxy + dx²−y² − (dxz + dyz)/2 − dz² is +0.06, with z along the axis of Vzz; Cu2's d orbitals hold 9.80 electrons, and dxy + dx²−y² − (dxz + dyz)/2 − dz² is −0.02, with z along the axis of Vzz. These counts move charge from anions to cations, so they compare only between sites with like neighbours, and to about 0.03 electron. A positive imbalance makes Vzz more positive, but uneven p orbitals, which aren't counted, often outweigh it.", "Where the asymmetry is near 1, Vzz's sign and axis say little."]}, "run_times": {"this_property": ["r²SCAN single point with electric field gradients (12 atoms, 160 k-points): 66 s on 4 vCPUs (Intel Xeon).", "r²SCAN single point (12 atoms, 160 k-points): 84 s on 4 vCPUs (Intel Xeon).", "Together these used 10 vCPU-minutes."]}}